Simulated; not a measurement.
{"formula": "C19H38O7", "space_group": "P1", "property": "band gap", "method": {"name": "HSE06, without phonons or spin–orbit coupling, but for the values that name the coupling", "program": "dft", "known_error": "In our tests on crystals of molecules or rare-gas atoms, HSE06's gap was 2 to 4.6 eV narrower than our G₀W₀'s and 3.8 narrower than one measured band gap, though 0.3 above one edge of absorption."}, "notes": ["Coordinates of k are in the reciprocal axes of the conventional cell."], "values": {"band_gap_eV": 6.29, "gap_type": "direct", "valence_top_at": "zone-boundary point k = (0, 0, 0.5)", "conduction_bottom_at": "zone-boundary point k = (0, 0, 0.5)", "least_direct_gap_eV": 6.29, "band_gap_with_spin_orbit_eV": 6.29}, "structure": {"cell": {"a": 5.649, "b": 7.119, "c": 12.615, "alpha": 74.35, "beta": 82.54, "gamma": 69.3}, "sites": [["C", "1a", 0, 0, 0], ["C", "1a", 0.0045, 0.9961, 0.7662], ["C", "1a", 0.0505, 0.7882, 0.6156], ["C", "1a", 0.0966, 0.3104, 0.8691], ["C", "1a", 0.0941, 0.0331, 0.0998], ["C", "1a", 0.1019, 0.7981, 0.8558], ["C", "1a", 0.2032, 0.8293, 0.9528], ["C", "1a", 0.5781, 0.3105, 0.6311], ["C", "1a", 0.6844, 0.3586, 0.7228], ["C", "1a", 0.6803, 0.3539, 0.9697], ["C", "1a", 0.6804, 0.0414, 0.5139], ["C", "1a", 0.7646, 0.3865, 0.0719], ["C", "1a", 0.7794, 0.1452, 0.5822], ["C", "1a", 0.7986, 0.1646, 0.8144], ["C", "1a", 0.8816, 0.1824, 0.1538], ["C", "1a", 0.89, 0.9538, 0.6762], ["C", "1a", 0.8957, 0.2072, 0.9124], ["C", "1a", 0.8915, 0.8325, 0.5152], ["C", "1a", 0.9779, 0.2328, 0.5137], ["H", "1a", 0.0059, 0.4634, 0.8172], ["H", "1a", 0.0798, 0.2804, 0.5635], ["H", "1a", 0.0867, 0.6311, 0.6662], ["H", "1a", 0.1177, 0.1221, 0.4722], ["H", "1a", 0.1638, 0.0501, 0.7305], ["H", "1a", 0.1646, 0.8828, 0.1588], ["H", "1a", 0.1836, 0.3335, 0.9344], ["H", "1a", 0.2357, 0.8057, 0.5894], ["H", "1a", 0.2481, 0.2217, 0.8218], ["H", "1a", 0.1685, 0.5822, 0.3174], ["H", "1a", 0.2531, 0.0918, 0.0763], ["H", "1a", 0.2516, 0.6809, 0.8221], ["H", "1a", 0.2409, 0.6862, 0.0194], ["H", "1a", 0.2875, 0.0112, 0.2867], ["H", "1a", 0.3604, 0.6625, 0.3562], ["H", "1a", 0.4206, 0.2537, 0.6655], ["H", "1a", 0.5083, 0.9874, 0.3546], ["H", "1a", 0.5185, 0.8804, 0.9749], ["H", "1a", 0.5001, 0.4521, 0.5671], ["H", "1a", 0.502, 0.2929, 0.3957], ["H", "1a", 0.5071, 0.0169, 0.5557], ["H", "1a", 0.5323, 0.4735, 0.7572], ["H", "1a", 0.5253, 0.291, 0.9936], ["H", "1a", 0.6077, 0.5044, 0.9123], ["H", "1a", 0.6025, 0.4844, 0.1122], ["H", "1a", 0.6466, 0.1009, 0.8477], ["H", "1a", 0.7275, 0.9062, 0.7163], ["H", "1a", 0.7352, 0.1122, 0.187], ["H", "1a", 0.7207, 0.7101, 0.2716], ["H", "1a", 0.827, 0.4315, 0.6868], ["H", "1a", 0.8129, 0.7104, 0.52], ["H", "1a", 0.841, 0.8137, 0.1052], ["H", "1a", 0.9029, 0.468, 0.0488], ["H", "1a", 0.8654, 0.1886, 0.3097], ["H", "1a", 0.8856, 0.37, 0.45], ["H", "1a", 0.8934, 0.499, 0.2421], ["H", "1a", 0.9464, 0.7375, 0.8854], ["H", "1a", 1.0041, 0.8464, 0.4381], ["O", "1a", 0.3325, 0.5385, 0.3505], ["O", "1a", 0.4326, 0.8698, 0.9159], ["O", "1a", 0.4381, 0.9067, 0.3234], ["O", "1a", 0.6248, 0.1508, 0.4018], ["O", "1a", 0.7905, 0.9234, 0.0381], ["O", "1a", 0.8876, 0.6377, 0.2429], ["O", "1a", 0.979, 0.2161, 0.2455]], "relaxed_in": "r²SCAN+rVV10", "starting_structure": "a measured one from the Crystallography Open Database"}, "ground_state": {"method": "r²SCAN+rVV10", "program": "dft", "energy_above_hull_meV_per_atom": 84, "band_gap_eV": 5.1, "magnetic_order": "none"}, "notes_on_the_results": {"notes": ["The valence bands are as high at Γ, to within 0.01 eV.", "Spin–orbit coupling doesn't change the gap in r²SCAN on this structure, and so is taken not to change HSE06's.", "The remaining notes are on the crystal's structure and ground state.", "Its volume ends 7% smaller than in the measured structure from which it began. The calculation leaves out thermal and zero-point expansion."]}, "run_times": {"this_property": ["HSE06 single point with band energies (64 atoms, 16 k-points, bands at 4 k-points): 39 s on 16 vCPUs (AMD EPYC).", "r²SCAN single point, 2 runs (64 atoms): 11 s (24 k-points) and 35 s (100 k-points) on 16 vCPUs (AMD EPYC).", "r²SCAN single point with band energies, 2 runs (64 atoms, 24 k-points): 12 s (bands at 17 k-points) and 46 s (bands at 107 k-points) on 16 vCPUs (AMD EPYC).", "r²SCAN+SOC single point with band energies (64 atoms, 24 k-points, with a search for the band edges over many further k-points): 99 s on 16 vCPUs (AMD EPYC).", "Together these used 65 vCPU-minutes.", "Of these, the runs added for a study of the band edges with spin–orbit coupling (methods run: r²SCAN, r²SCAN+SOC) used 54 vCPU-minutes.", "A calculation may also rest on runs that weren't added for it."]}}